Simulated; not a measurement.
{"formula": "NbV2Mo3", "space_group": "P4/mmm", "property": "orbital make-up of the electronic states", "method": {"name": "r²SCAN, with Löwdin's projections of the states", "program": "our DFT code", "known_error": "In our tests on 61 crystals, our DFT code and VASP agreed within 0.05 eV on a centre and 1 point on a share nine times in ten, but another choice of orbitals often changes a share by 10 to 60% of itself, and typically moves a centre by 0.1 eV, or by 0.3 for an early metal's d and 0.7 for a metal's p."}, "notes": ["Our DFT code projects the states on free atoms' orbitals, made orthogonal by Löwdin's method, and our own script averages over energy, so counts and shares are approximate.", "A shell's centre is the mean energy of the middle 80% of its filled states, over all its element's atoms, and its marks are the means around their 10% and 90% points. Its count includes its share of the bonds, so a formally empty shell has one too.", "Energies are from the Fermi level, and states are counted down to −17 eV. A shell may have gaps between its marks, so its centre is a mean and needn't be a level. Weight in a distant band can pull a mark far out, and the centre too.", "Densities of states are of both spins, and are converged to about 5%, except beside narrow peaks and in dips. Those at the Fermi level are averaged over about 0.1 eV, so beside a steep edge they take in its tail.", "The rest of the states lies in shells that aren't named, such as most elements' outer s, or in no orbital, as between the atoms. Most metals' empty p shells aren't projected on, so their neighbours' counts and shares take in part of that weight."], "values": {"filled_shells": {"Nb 4d": {"electrons_per_atom": 4.2, "centre_eV": -2.22, "lower_mark_eV": -4.0, "upper_mark_eV": -0.5}, "V 3d": {"electrons_per_atom": 3.8, "centre_eV": -1.57, "lower_mark_eV": -3.4, "upper_mark_eV": -0.4}, "Mo 4d": {"electrons_per_atom": 5.3, "centre_eV": -2.1, "lower_mark_eV": -3.8, "upper_mark_eV": -0.5}}, "states_at_the_fermi_level_per_eV_per_atom": 0.64, "mean_states_per_eV_per_atom_in_ranges_from_the_fermi_level": {"−1.5 to 0 eV": 1.34, "−0.3 to 0 eV": 0.92, "0 to 0.3 eV": 0.53, "0 to 1.5 eV": 0.58}, "shares_at_the_fermi_level_percent": {"Mo 4d": 39, "V 3d": 31, "Nb 4d": 11, "the rest": 19}, "states_at_the_fermi_level_per_eV_per_atom_of_its_element": {"Nb 4d": 0.41, "V 3d": 0.6, "Mo 4d": 0.5}}, "structure": {"cell": {"a": 3.114, "c": 9.342}, "sites": [["Nb", "1a", 0, 0, 0], ["V", "2g", 0, 0, 0.3372], ["Mo", "1d", 0.5, 0.5, 0.5], ["Mo", "2h", 0.5, 0.5, 0.1767]], "relaxed_in": "r²SCAN", "starting_structure": "a calculated one from the Alexandria database"}, "ground_state": {"method": "r²SCAN", "program": "our DFT code", "energy_above_hull_meV_per_atom": 28, "magnetic_order": "none"}, "notes_on_the_results": {"notes": ["Within 1.5 eV of the Fermi level the density of states, per eV and atom and averaged over about 0.1 eV, is highest (1.72) at −0.60 eV. It stays above half of that from −2.48 to −0.12 eV, which reaches beyond those 1.5 eV. Within 1.5 eV of the Fermi level it is lowest (0.47) at +0.25 eV."]}, "run_times": {"this_property": ["Our DFT code, r²SCAN single point with density of states (6 atoms, 484 k-points, 3,087-point k-mesh for the density of states): 27 s on 4 vCPUs (AMD EPYC)."]}}